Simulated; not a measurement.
{"formula": "Sb2TeS2", "space_group": "R3m", "property": "point defect", "of": {"defect": "Te vacancy"}, "method": {"name": "r²SCAN+rVV10 supercell at one k-point, searched from several starting structures in PBEsol, corrected for its size, and set against HSE06's band edges", "program": "VASP 6.6.1, with our DFT code for the band edges and the permittivity, and pydefect 0.10.1 for the correction", "known_error": "Seven anion vacancies' levels were 0.6 eV from measured ones on average; formation energies were 0.5 eV off for Schottky and Frenkel pairs, nearly all in halides, and a like calculation of neutral oxygen vacancies was 0.8 eV off."}, "notes": ["Charges from +2 to 0 were calculated, in a supercell of 50 atoms whose images lie 10.7 Å apart. There, at one mean-value k-point, away from Γ, VASP relaxed seven defect structures with PBEsol, and then, with r²SCAN+rVV10, the best at each charge that the defect held. A relaxation stops, often at its first step in the second functional, once it is predicted to gain under 4 meV more in the first or 8 meV in the second, and that gain is counted. One that runs out of steps may have up to 50 meV left. The size correction (after Kumagai and Oba) uses a static permittivity of 17 to over 200 by axis.", "The remaining notes are on the crystal's structure and ground state.", "Without spin–orbit coupling, a narrow gap in r²SCAN+rVV10 of a compound of Sb, Te, Hg or Tl can be too wide as well as too narrow.", "With spin–orbit coupling a gap in r²SCAN+rVV10 is usually too narrow, so it needn't be nearer the real one than the gap without."], "caution": "Some of these results are doubtful; see the notes after them.", "values": {"host_band_gap_eV": 1.05, "stable_charges": [2, 0], "further_charges_may_be_stable": true, "transition_levels": [{"charges": "+2/0", "above_valence_band_eV": 0.7, "below_conduction_band_eV": 0.35}], "formation_energy_with_fermi_level_at_valence_band_top_eV": {"+2": -0.64, "+1": 0.24, "0": 0.76}, "formation_energy_with_fermi_level_in_mid_gap_eV": 0.42, "growth_for_these_energies": {"favours_the_defect": "most", "chemical_potentials_from_elements_at_0_K_eV": {"Te": -0.21}, "in_equilibrium_with": ["the phases into which the crystal would decompose, in its place", "elemental Sb", "solid Sb₂Te₃ from the Materials Project"]}, "opposite_growth": {"chemical_potentials_from_elements_at_0_K_eV": {"Te": 0.0}, "in_equilibrium_with": ["the phases into which the crystal would decompose, in its place", "elemental Te"], "adds_to_formation_energy_eV": 0.21}, "capture_of_a_carrier": {"charge_before": 0, "captures": "hole", "zero_phonon_line_eV": 0.53, "relaxation_energy_eV": 0.22, "mean_phonon_energy_meV": 16, "huang_rhys_factor": null, "classical_barrier_to_nonradiative_capture_eV": 0.11, "emission_peak_if_radiative_eV": 0.31, "emission_width_at_300_K_eV": 0.26}}, "structure": {"cell": {"a": 4.026, "c": 28.719}, "sites": [["Sb", "3a", 0, 0, 0], ["Sb", "3a", 0, 0, 0.2121], ["Te", "3a", 0, 0, 0.3958], ["S", "3a", 0, 0, 0.6048], ["S", "3a", 0, 0, 0.8312]], "relaxed_in": "r²SCAN+rVV10", "starting_structure": "a calculated one from the Alexandria database"}, "ground_state": {"method": "r²SCAN+rVV10", "program": "our DFT code", "energy_above_hull_meV_per_atom": 44, "magnetic_order": "none"}, "notes_on_the_results": {"notes": ["Aligned by the mean electrostatic potential, HSE06's valence-band top lies 0.18 eV below r²SCAN+rVV10's, and its conduction-band bottom 0.08 eV above r²SCAN+rVV10's, whose gap is 0.79 eV with the supercell's settings. These values leave out spin–orbit coupling, which narrows the ground state's gap by 0.31 eV. Unless it is said below, a deep level stays put while those edges move, so its depth changes by that edge's shift.", "The level (+2/0) takes more than one electron at once (negative U), and there the charge +1 lies 0.17 eV higher.", "At a charge of +2, its 3 nearest Sb (at first 2.94 Å away) move about 0.05 Å inwards. At a charge of 0, its 3 nearest Sb (at first 2.94 Å away) move by up to 0.4 Å inwards.", "These energies put the crystal 44 meV per atom above its competing phases of other formulas, so it is taken as level with them, which narrows the chemical potentials' range or fixes them.", "At a charge of 0 the defect can capture a hole from the valence-band top, which frees 0.53 eV. The atoms then move, by 11.0 amu^½ Å in mass-weighted distance, and give 0.22 eV to phonons, so the emission peaks at 0.31 eV. Of that relaxation, 0.07 eV is the correction for the cell's size, mostly for the ions' polarisation beyond it. The motion and its forces are only those within the cell. By the forces that set off that motion, the phonons' mean energy is 16 meV, and so the Huang–Rhys factor is 14. That makes the band 0.14 eV wide at half its height in the cold, and 0.26 eV at 300 K. The two states' parabolas cross 0.11 eV up, which is the classical barrier to capture without light. Any error in HSE06's gap passes into these energies. This capture is at the level (+1/0), 0.53 eV above the valence-band top and 0.53 eV below the conduction-band bottom. That isn't among the levels above, since the state at a charge of +1 misses being stable by 0.17 eV where it comes nearest. In that state, with one unpaired electron and 38% of the atoms' spin on one Sb, its 3 nearest Sb (at first 2.94 Å away) move by up to 0.3 Å inwards. Stiff modes rule the phonons' mean energy, and far softer ones the atoms' motion, so that Huang–Rhys factor can't be trusted. In our tests in GaN, this method's emission peaks were 0.15 to 0.9 eV too low.", "No run was made at a negative charge, since the search stops where PBEsol shows no level of the defect's own for more electrons, so such a state isn't ruled out.", "With the Fermi level less than 0.32 eV above the valence-band top its energy is below zero, so it would form until it had pushed the Fermi level back."]}, "run_times": {"this_property": ["Our DFT code, r²SCAN single point, 2 runs (5 atoms): 8 s (100 k-points) and 9 s (392 k-points) on 4 vCPUs (Intel Xeon).", "Our DFT code, r²SCAN single point with band energies, 7 runs (5 atoms): from 7 s (200 k-points, bands at 60 k-points) to 16 s (200 k-points, bands at 104 k-points) on 4 vCPUs, summing to 77 s.", "Our DFT code, HSE06 single point with band energies (5 atoms, 121 k-points, bands at 6 k-points): 75 s on 16 vCPUs (AMD EPYC).", "Our DFT code, r²SCAN DFPT Γ-point phonons, permittivity and Born charges with their ground state (5 atoms, 200 k-points, 1,350-point k-mesh for the density and further k-points of its own for the field's response): 3.3 min on 4 vCPUs (Intel Xeon 6975P-C).", "Our DFT code, r²SCAN DFPT Γ-point phonons with their ground state (5 atoms, 722 k-points): 4 s on one H100 GPU.", "pydefect, finite-size charge corrections, 8 runs: 2 to 4 s each on 4 vCPUs, summing to 25 s.", "Its runs, timed or not, include those on the perfect crystal, and any on an element, but not those behind its hull of competing phases."]}}